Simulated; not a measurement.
{"material": "amorphous Al₇₃Hf₂₇ oxynitride with 47% N", "nominal_atomic_percent": {"Al": 31.41, "Hf": 11.62, "N": 26.78, "O": 30.19}, "how_its_cells_were_made": "The learned potential PET-MAD-S 1.6 cooled 6 melts of about 100 atoms (starting temperature 3900 to 4400 K) at 86 to 96 K/ps, with its pressure corrected to DFT's, to 45% of their starting temperature, and then to 300 K in a few ps. VASP, in r²SCAN+rVV10 without spin, then relaxed each glass's atoms and volume at 0 K. Springs kept the hot anions from pairing. So fast a quench leaves more disorder than a real glass has, and the composition may really crystallise or unmix.", "cells": 6, "density": {"method": "The volume that VASP's r²SCAN+rVV10 gave after the learned potential's quench.", "known_error": "It was 4% from the measured density (root mean square) in 45 oxide glasses and dense films.", "g_per_cm3": 5.44}, "thermal_conductivity": {"method": "Calculated by the harmonic theory of Allen and Feldman, in r²SCAN+rVV10 without spin, by our plane-wave PAW DFT code. That relaxed each cell's atoms again at its volume, to 0.003 eV/Å, and found its force constants by perturbation theory, at 500 eV and Γ. They were interpolated to 4×4×4 wavevectors, with the long-ranged forces of the Born charges. A mode's diffusivity sums its couplings to the others by the heat flux, and we gave that sum's delta function a Gaussian's standard deviation of 1.4 to 1.5 meV, which is four spacings of the lower half of the modes. The modes have Bose–Einstein statistics, and the structure is frozen at every temperature. Anharmonicity, the long free paths of sound waves, any electrons' heat and a film's interfaces are left out.", "known_error": "It usually reads low, and it failed its check on films. For about 55 bulk oxide glasses at room temperature, it gave a median 0.8 of the measured value, and 0.65 to 1.1 for eight in ten. About a quarter of those were measured as diffusivities, which we multiplied by our own heat capacities. For 19 oxide and nitride films the median was 0.8 too, but that range was 0.5 to 1.6, and it predicted the changes between one laboratory's films no better than assuming none. In–Zn and In–Ga–Zn oxides read 0.45 to 0.75, and no oxide of Hf or Zr could be checked. Other temperatures are nearly unchecked, and the cold values can be much lower still, as Si₃N₄'s was at 100 K.", "numerical_tests": "In tests on three to fourteen oxide cells each, other k-points, a higher cutoff or HSE06 moved the value at 300 K by under 2%. Twice the atoms moved Al₂O₃'s by 2%, and SiO₂'s by −1 ± 8%. VASP's force constants, with our own sum, agreed within 3% in two cells.", "cautions": ["Some of these results are doubtful; see the notes after them."], "at_300_k_w_per_m_k": 0.962, "its_standard_error_over_the_cells": 0.02, "by_cell_at_300_k_w_per_m_k": {"1": 0.953, "2": 1.03, "3": 0.946, "4": 0.985, "5": 0.95, "6": 0.907}, "thermal_diffusivity_at_300_k_mm2_per_s": 0.4, "by_temperature_w_per_m_k": {"100 K": 0.365, "150 K": 0.572, "200 K": 0.739, "250 K": 0.867, "300 K": 0.962, "400 K": 1.09, "500 K": 1.16, "600 K": 1.2}, "notes_on_the_results": {"cautions": ["In cell 1, some interpolated modes away from Γ are imaginary, and are left out."]}}, "minimum_thermal_conductivity": {"method": "Cahill and Pohl's formula, for comparison, with the speeds of sound from Voigt's averages of VASP's r²SCAN+rVV10 elastic constants. For those a learned potential proposed how the ions follow a strain.", "known_error": "For about 75 oxides and nitrides, the value at 300 K was a median 1.0 times the measured one, and 0.7 to 1.6 for eight in ten. Such cells' Young's moduli average about a fifth under the measured ones, so the speeds are probably a tenth low.", "longitudinal_and_transverse_speeds_km_per_s": [6.41, 3.5], "at_300_k_w_per_m_k": 1.2, "at_high_temperature_w_per_m_k": 1.5}, "thermodynamics": {"method": "Our harmonic sums over the same r²SCAN+rVV10 modes of our DFT code, at constant volume.", "known_error": "They weren't checked against measurements. They leave out anharmonicity, expansion, the glass transition and the configurational entropy.", "heat_capacity_j_per_g_k": {"100 K": 0.144, "150 K": 0.238, "200 K": 0.321, "250 K": 0.389, "300 K": 0.443, "400 K": 0.515, "500 K": 0.559, "600 K": 0.586}, "vibrational_entropy_at_300_k_j_per_k_and_mole_of_atoms": 15.1, "zero_point_energy_mev_per_atom": 85.0}, "vibrations": {"method": "Our sums over the same harmonic r²SCAN+rVV10 modes and Allen–Feldman diffusivities of our DFT code, with the cells pooled. A participation ratio is 1 where all atoms share a mode's energy equally.", "known_error": "They weren't checked against measurements. In four cells of various glasses, VASP's wavenumbers agreed within about 5 cm⁻¹ (root mean square). So small a cell describes the lowest band poorly, and overstates a localised mode's participation ratio.", "columns": ["per cent of the modes", "their mean diffusivity in mm²/s", "per cent of the conductivity at 300 K", "their mean participation ratio at Γ", "per cent of the infrared intensity at Γ, by the Born charges of every cell"], "by_wavenumber_per_cm": {"0 to 100": [5.2, 0.637, 12.2, 0.12, 0.6], "100 to 200": [12.2, 0.388, 16.8, 0.25, 3.0], "200 to 300": [13.6, 0.464, 20.8, 0.42, 5.9], "300 to 400": [13.4, 0.454, 18.0, 0.42, 8.9], "400 to 500": [12.7, 0.385, 12.6, 0.4, 13.9], "500 to 600": [12.6, 0.311, 8.5, 0.36, 21.4], "600 to 700": [11.4, 0.272, 5.5, 0.31, 22.1], "700 to 800": [9.4, 0.257, 3.4, 0.26, 14.5], "800 to 900": [7.0, 0.239, 1.9, 0.17, 7.2], "900 to 1000": [2.4, 0.161, 0.3, 0.07, 2.2], "1000 to 1100": [0.2, 0.025, 0.0, 0.02, 0.3]}}, "dielectric_response": {"method": "Perturbation theory in r²SCAN+rVV10 by our DFT code, on a shifted 2×2×2 mesh, with the ions' part from the harmonic modes at Γ. One soft mode can dominate that part in a cell, so these are medians over every cell.", "known_error": "These weren't themselves checked against measurements. In 356 oxide cells both constants were a median 2% above those of a method in VASP, whose static constant erred by about 25% against measured oxides. That one was 1.6 to 1.8 times too high for five of nine films with much La or Zr, and only 0.4 to 0.6 of the four highest measured constants, those of Nb₂O₅, SrTa₂O₆, LaLuO₃ and a bismuth borate.", "electronic_dielectric_constant": 4.23, "static_dielectric_constant": 14.6, "mean_born_charges_e": {"Al": 2.75, "Hf": 4.49, "N": -2.63, "O": -2.25}}, "run_times": ["r²SCAN+rVV10 relaxation, perturbation theory with a field and Allen–Feldman sums in our DFT code, 6 runs (100 to 102 atoms): 420 to 471 s each on 16 vCPUs (AMD EPYC)."]}